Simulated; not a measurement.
{"subject": "A step of wet etching: the Si–Si bond of Si(SiH₃)(OH)F–SiH₃, attacked in water by HO₂⁻, as an oxidant, with 3 further water molecules", "context": "The cluster is a free molecule that stands for one site of silicon, with no lattice to hold it. The etchant is met in the SC-1 clean. Clusters and etchants are crossed systematically, so this needn't be a workable etch, and one step's rate isn't a film's etch rate.", "cluster_smiles": "O[Si:1](F)([SiH3])[SiH3:2]", "etchant_smiles": "[O-:3][OH:4]", "numbered_atoms": "1 is the centre, 2 leaves it, and 3 or an atom like it attacks, and parts from 4. Protons on N, O, S and halogens are free to move, so the names are of the starting forms.", "total_charge": -1, "method": {"search": "A learned potential (OrbMol-v2), with a correction for the solvent that we fitted to DFT, searched at random for the complexes, intermediates and saddles, with protons passing directly or by way of the other molecules. It kept only paths on which the named etchant breaks the named bond, though a water may bind the centre too, and which leave the cluster's other bonds whole. So an attack by another of the molecules, on another bond or on a capping group may be faster. Most of that search ran on a quicker network that we taught to copy the potential, which then refined the lowest. All structures are closed shells, so no path by way of radicals, or of the solid's own electrons and holes, was searched.", "structures_and_vibrations": "B3LYP-D4 in PySCF, in a C-PCM continuum of water with SMD's radii (but at least 2 Å for metals), then converged the lowest candidates, followed each saddle downhill to both its ends by relaxations in short steps, and gave the vibrations, by differences of its forces. Its basis is def2-SVP on H to F, and def2-TZVP on heavier atoms without the main groups' f functions, with diffuse functions on N, chalcogens and halogens. Every structure, vibration and energy here is from DFT or beyond. ", "energies": "Final energies are single points by PySCF, in the def2-TZVPD basis with density fitting, in SMD's continuum of water at 25 °C, with SMD18's radii for Br and I and at least 2 Å for each metal. Elements past Kr have def2's scalar-relativistic core potentials, and there is no other relativity, no spin–orbit coupling and no counterpoise correction. The second continuum is C-PCM, with 1.2 times the van der Waals radii (1.32 Å for H, and at least 2.4 Å for metals) and no surface tensions. The values in a vacuum are on the same structures. There most ions with two or more negative charges don't bind their last electrons, which only the basis holds in. CCSD(T) is a composite estimate of its basis limit in a vacuum, with ωB97M-V's solvation energy added: Hartree–Fock in quadruple zeta, MP2's correlation extrapolated from triple and quadruple zeta (both by PySCF), and Psi4's DLPNO-CCSD(T) less its local MP2 in triple zeta, with its normal cut-offs, but for a tight one on pairs and looser ones on triples. The bases are jun-cc-pV(n+d)Z for H, B to F and Al to Cl, cc-pwCVnZ for the d block, and aug-cc-pwCVnZ less its highest diffuse shell for the heavier p block, with core potentials from Cu on. The d block's outer cores and the heavier p block's d shells are correlated, and other cores are frozen. On 14 small reactions of ours, the local approximation was 0.014 eV (0.6% of their mean size) from canonical CCSD(T) on average, and at most 0.04 eV (3%), and bound every complex a little too weakly.", "charges_and_bond_orders": "Charges, Wiberg's bond orders (both in intrinsic atomic orbitals) and frontier levels are ωB97M-V's in SMD. Atoms are numbered by their lines in that point's own structure, and angles are in degrees.", "free_energies": "A free energy adds to each method's energy the zero-point and thermal terms of a rigid rotor and harmonic oscillator, with Grimme's free-rotor entropy for soft modes, at 1 mol/L. Each state is the lowest arrangement that was found for it, with no symmetry number or entropy of conformers, so values are for one bond. Changes of conformer and of hydrogen bonds, the moves of protons away from an intermediate's centre or within the reactants' and products' complexes, and a metal's uptake of water are all taken to be fast.", "barriers_and_rates": "The barrier is the largest rise in free energy along the path, from the separate reactants, their complex, or any intermediate that is reached before that rise's top. B3LYP-D4, with estimated thermal terms, judges which minima off the path are so reached. But where such a minimum seemed deep enough to raise the barrier, and its way in lay within about 30 kJ/mol of that top, ωB97M-V at 25 °C settles it for all methods. Every method's barrier is along the path that is lowest by ωB97M-V, which needn't be its own lowest. Rates are Eyring's, with no tunnelling or recrossing. The continuum is that of pure water at 25 °C at every temperature, which is a rough stand-in for a hot or concentrated bath, and its own entropy is counted in the energy. Bringing molecules together costs a gas's entropy here, so a barrier from the separate reactants probably grows too fast with temperature, by roughly 15 kJ/mol in 100 K, and these rates give no reliable activation energy."}, "known_errors": "These calculations missed their check against measurements, in every method. On 31 measured rates of molecules in water, ωB97M-V's barriers are 13 kJ/mol (17%) off on average, which is over a hundredfold in rate. It orders 49 of 53 clearly different pairs of molecules' rates rightly, but its differences are about as far off as the measured ones are large. Against 19 etch rates of Si, Ge and their compounds, each taken as one site's barrier, it's 27 kJ/mol (30%) off, and orders only 16 of 21 clear pairs rightly, so it doesn't predict selectivities. Its 22 activation energies are 30 kJ/mol (51%) too low on average. No molecule tested an oxidation, fluoride's attack on Si, or any bond of Si or Ge but Si–O, and nothing tested HfO₂, ZrO₂, a low-k film or any III–V compound but AlN. For Si–Si and Si–H bonds, ωB97M-V's barriers are 4 kJ/mol (5%) off on average against five etch rates of silicon, in baths with no oxidant. In our oxidations by peroxides, ωB97M-V is on average 14 kJ/mol (about 12% of the barrier) above CCSD(T) at 100 highest saddles whose O–O is over 1.7 Å, by up to 49, but on average level with it at 292 shorter ones. So a barrier with a long O–O is probably too high, and its choice between two mechanisms with unlike O–O lengths is unreliable. The products' complex is the lowest oxidised form that was found, which may lie further steps beyond the last saddle. In our own tests, three new searches in place of the one, with an earlier and less thorough way of following them up, moved 102 barriers by 4 kJ/mol (6%) on average, 13 of them by over 10, and by at most 26. Converging and vibrating the structures again in a triple-zeta basis on every atom moved 21 smaller cases' barriers by 1.2 kJ/mol (1.4%) on average, and by at most 4. The forces leave out the grid's response. Adding it, on a finer grid, moved 34 structures' free energies by 0.3 kJ/mol on average (0.4% of a typical barrier), and by at most 3.", "separate_reactants": {"about": "The zero of every level is the cluster alone at 1 mol/L, and the etchant together with its waters at 1 mol/L, each in the continuum. The etchant's waters are arranged as in a further search, for forms with fewer hydrogen bonds, whose softer vibrations lower the free energy. ", "cluster": {"centre": "Si2", "centre's_charge": 1.12, "centre's_neighbours": [{"atoms": "Si2–Si5", "group": "SiH₃, which leaves", "length_ang": 2.352, "bond_order": 0.94, "charge": 0.35}, {"atoms": "Si2–O1", "group": "OH", "length_ang": 1.651, "bond_order": 0.79, "charge": -0.9, "hydrogen_bonds_accepted": 0, "angle_from_the_leaving_atom": 106}, {"atoms": "Si2–F3", "group": "F", "length_ang": 1.642, "bond_order": 0.59, "charge": -0.6, "hydrogen_bonds_accepted": 0, "angle_from_the_leaving_atom": 107}, {"atoms": "Si2–Si4", "group": "SiH₃", "length_ang": 2.356, "bond_order": 0.93, "charge": 0.33, "angle_from_the_leaving_atom": 118}], "highest_filled_eV": -9.457, "lowest_empty_eV": 0.825}, "etchant_with_its_waters": {"molecules": "HO₂⁻ + 3 H₂O", "highest_filled_eV": -8.871, "imaginary_modes_counted_as_real_per_cm": ["54i"]}}, "mechanism": "oxidation in several steps", "lowest_path_found": [{"point": "the reactants' complex", "molecules": "Si₃H₆OF⁻ + H₂O₂ + 3 H₂O", "free_energy_at_25_C_kJ_per_mol": {"ωB97M-V": -10.6, "PBE0-D3(BJ)": -14.5, "r²SCAN-D4": -16.5, "LC-ωPBE-D3(BJ)": -8.5, "CCSD(T)": -11.2, "ωB97M-V in C-PCM": -16.0}, "energy_without_thermal_terms_by_ωB97M-V_kJ_per_mol": -79.9, "centre": "Si2", "centre's_charge": 1.13, "centre's_neighbours": [{"atoms": "Si2–Si5", "group": "SiH₃, which leaves", "length_ang": 2.366, "bond_order": 0.91, "charge": 0.29}, {"atoms": "Si2–O1", "group": "O", "length_ang": 1.6, "bond_order": 0.94, "charge": -1.02, "hydrogen_bonds_accepted": 3, "angle_from_the_leaving_atom": 113}, {"atoms": "Si2–F3", "group": "F", "length_ang": 1.657, "bond_order": 0.56, "charge": -0.61, "hydrogen_bonds_accepted": 0, "angle_from_the_leaving_atom": 104}, {"atoms": "Si2–Si4", "group": "SiH₃", "length_ang": 2.364, "bond_order": 0.91, "charge": 0.29, "angle_from_the_leaving_atom": 113}]}, {"point": "saddle 1", "what": "Between the two ends of its descents, Si2–O6 forms, H11 moves from O10 to O1 and H23 moves from O6 to O10.", "unstable_mode_per_cm": "720i", "that_mode_mostly_changes": ["O10–H23", "O6–H23"], "free_energy_at_25_C_kJ_per_mol": {"ωB97M-V": 30.7, "PBE0-D3(BJ)": 29.0, "r²SCAN-D4": 20.3, "LC-ωPBE-D3(BJ)": 35.6, "CCSD(T)": 40.0, "ωB97M-V in C-PCM": 20.9}, "energy_without_thermal_terms_by_ωB97M-V_kJ_per_mol": -35.9, "centre": "Si2", "centre's_charge": 1.14, "centre's_neighbours": [{"atoms": "Si2–Si5", "group": "SiH₃, which leaves", "length_ang": 2.347, "bond_order": 0.92, "charge": 0.34}, {"atoms": "Si2–O1", "group": "OH", "length_ang": 1.65, "bond_order": 0.77, "charge": -0.94, "hydrogen_bonds_accepted": 0, "angle_from_the_leaving_atom": 115}, {"atoms": "Si2–F3", "group": "F", "length_ang": 1.661, "bond_order": 0.56, "charge": -0.62, "hydrogen_bonds_accepted": 0, "angle_from_the_leaving_atom": 104}, {"atoms": "Si2–Si4", "group": "SiH₃", "length_ang": 2.35, "bond_order": 0.92, "charge": 0.31, "angle_from_the_leaving_atom": 117}, {"atoms": "Si2–O6", "group": "O(O)", "length_ang": 2.625, "bond_order": 0.1, "charge": -0.53, "hydrogen_bonds_accepted": 1, "angle_from_the_leaving_atom": 71}], "other_changing_bonds": [{"atoms": "O6–H23", "length_ang": 1.216, "bond_order": 0.42}, {"atoms": "O10–H11", "length_ang": 1.671, "bond_order": 0.14}, {"atoms": "O10–H23", "length_ang": 1.2, "bond_order": 0.44}]}, {"point": "intermediate 1", "what": "an adduct", "molecules": "Si₃H₈O₃F⁻ + 3 H₂O", "free_energy_at_25_C_kJ_per_mol": {"ωB97M-V": -20.0, "PBE0-D3(BJ)": -13.8, "r²SCAN-D4": -22.0, "LC-ωPBE-D3(BJ)": -10.0, "CCSD(T)": -13.6, "ωB97M-V in C-PCM": -31.5}, "energy_without_thermal_terms_by_ωB97M-V_kJ_per_mol": -103.0, "centre": "Si2", "centre's_charge": 1.15, "centre's_neighbours": [{"atoms": "Si2–Si5", "group": "SiH₃, which leaves", "length_ang": 2.368, "bond_order": 0.88, "charge": 0.29}, {"atoms": "Si2–O1", "group": "OH", "length_ang": 1.706, "bond_order": 0.67, "charge": -0.88, "hydrogen_bonds_accepted": 1, "angle_from_the_leaving_atom": 120}, {"atoms": "Si2–F3", "group": "F", "length_ang": 1.774, "bond_order": 0.42, "charge": -0.67, "hydrogen_bonds_accepted": 0, "angle_from_the_leaving_atom": 88}, {"atoms": "Si2–Si4", "group": "SiH₃", "length_ang": 2.362, "bond_order": 0.9, "charge": 0.29, "angle_from_the_leaving_atom": 123}, {"atoms": "Si2–O6", "group": "O(O)", "length_ang": 1.815, "bond_order": 0.51, "charge": -0.55, "hydrogen_bonds_accepted": 1, "angle_from_the_leaving_atom": 87}]}, {"point": "saddle 2", "what": "Between the two ends of its descents, Si5–O6 forms, Si2–Si5 breaks and O6–O7 breaks.", "unstable_mode_per_cm": "340i", "that_mode_mostly_changes": ["O6–O7", "Si5–O6"], "free_energy_at_25_C_kJ_per_mol": {"ωB97M-V": 3.5, "PBE0-D3(BJ)": -0.3, "r²SCAN-D4": -26.3, "LC-ωPBE-D3(BJ)": 25.6, "CCSD(T)": -2.4, "ωB97M-V in C-PCM": -1.2}, "energy_without_thermal_terms_by_ωB97M-V_kJ_per_mol": -68.8, "centre": "Si2", "centre's_charge": 1.25, "centre's_neighbours": [{"atoms": "Si2–Si5", "group": "SiH₃, which leaves", "length_ang": 2.461, "bond_order": 0.68, "charge": 0.26}, {"atoms": "Si2–O1", "group": "OH", "length_ang": 1.692, "bond_order": 0.68, "charge": -0.88, "hydrogen_bonds_accepted": 1, "angle_from_the_leaving_atom": 93}, {"atoms": "Si2–F3", "group": "F", "length_ang": 1.731, "bond_order": 0.45, "charge": -0.63, "hydrogen_bonds_accepted": 1, "angle_from_the_leaving_atom": 166}, {"atoms": "Si2–Si4", "group": "SiH₃", "length_ang": 2.361, "bond_order": 0.87, "charge": 0.28, "angle_from_the_leaving_atom": 96}, {"atoms": "Si2–O6", "group": "O(O)", "length_ang": 1.706, "bond_order": 0.67, "charge": -0.57, "hydrogen_bonds_accepted": 0, "angle_from_the_leaving_atom": 74}], "other_changing_bonds": [{"atoms": "Si5–O6", "length_ang": 2.577, "bond_order": 0.13}, {"atoms": "O6–O7", "length_ang": 1.597, "bond_order": 0.83}]}, {"point": "the products' complex", "molecules": "Si₃H₆O₂F⁻ + 4 H₂O", "free_energy_at_25_C_kJ_per_mol": {"ωB97M-V": -554.7, "PBE0-D3(BJ)": -529.6, "r²SCAN-D4": -547.4, "LC-ωPBE-D3(BJ)": -538.7, "CCSD(T)": -563.8, "ωB97M-V in C-PCM": -563.2}, "energy_without_thermal_terms_by_ωB97M-V_kJ_per_mol": -631.4, "centre": "Si2", "centre's_charge": 1.56, "centre's_neighbours": [{"atoms": "Si2–Si5", "group": "SiH₃(O), which leaves", "length_ang": 3.143, "bond_order": 0, "charge": 1.03}, {"atoms": "Si2–O1", "group": "O", "length_ang": 1.582, "bond_order": 0.97, "charge": -1.04, "hydrogen_bonds_accepted": 3}, {"atoms": "Si2–F3", "group": "F", "length_ang": 1.643, "bond_order": 0.58, "charge": -0.6, "hydrogen_bonds_accepted": 0}, {"atoms": "Si2–Si4", "group": "SiH₃", "length_ang": 2.342, "bond_order": 0.89, "charge": 0.27}, {"atoms": "Si2–O6", "group": "O(Si)", "length_ang": 1.649, "bond_order": 0.69, "charge": -1.02, "hydrogen_bonds_accepted": 0}]}], "barrier": {"at_25_C_kJ_per_mol": {"ωB97M-V": 41.3, "PBE0-D3(BJ)": 43.5, "r²SCAN-D4": 36.8, "LC-ωPBE-D3(BJ)": 44.1, "CCSD(T)": 51.2, "ωB97M-V in C-PCM": 36.9}, "range_over_the_methods_kJ_per_mol": 14.4, "that_range_as_percent_of_ωB97M-V's_barrier": 35, "by_ωB97M-V_it_runs": "from the reactants' complex to saddle 1", "its_parts_by_ωB97M-V_kJ_per_mol": {"energy_in_a_vacuum": 34.7, "the_continuum": 9.3, "zero_point_energy": -9.9, "thermal_enthalpy": -4.9, "minus_T_times_entropy": 12.1}, "the_same_rise_by_the_structures'_B3LYP-D4_kJ_per_mol": 45.1}, "rates": [{"celsius": 25, "barrier_by_ωB97M-V_kJ_per_mol": 41.3, "log10_of_the_rate_per_second_with_1_mol_per_L_of_etchant": {"ωB97M-V": 5.6, "PBE0-D3(BJ)": 5.2, "r²SCAN-D4": 6.3, "LC-ωPBE-D3(BJ)": 5.1, "CCSD(T)": 3.8, "ωB97M-V in C-PCM": 6.3}, "log10_of_the_dilute_rate_constant_from_the_separate_reactants_by_ωB97M-V_L_per_mol_s": 7.4}, {"celsius": 80, "barrier_by_ωB97M-V_kJ_per_mol": 42.7, "log10_of_the_rate_per_second_with_1_mol_per_L_of_etchant": {"ωB97M-V": 6.5, "PBE0-D3(BJ)": 6.2, "r²SCAN-D4": 7.2, "LC-ωPBE-D3(BJ)": 5.8, "CCSD(T)": 5.1, "ωB97M-V in C-PCM": 7.2}}], "net_reaction": {"about": "That bond's reaction with the neutral reagent, between separate molecules in the continuum with no explicit water, each at 1 mol/L but for water, which is pure. The path's own products may differ from these, as by taking up water. Against eight measured equilibria, ωB97M-V's net reactions are 28 kJ/mol (109%) too favourable for the four in which HF replaces a borate's OH, and 6 (47%) off on average for the rest.", "smiles": "OO + O[Si](F)([SiH3])[SiH3] >> O + O[Si](F)([SiH3])O[SiH3]", "free_energy_at_25_C_kJ_per_mol": {"ωB97M-V": -547.4, "PBE0-D3(BJ)": -520.7, "r²SCAN-D4": -536.7, "LC-ωPBE-D3(BJ)": -535.6, "CCSD(T)": -557.9, "ωB97M-V in C-PCM": -549.8}, "energy_without_thermal_terms_by_ωB97M-V_kJ_per_mol": -563.2}, "other_saddles_or_held_points": {"about": "These are the structures' own B3LYP-D4 energies, with no thermal terms, above the reactants' complex. None is on the paths above.", "list": [{"between": ["the reactants' complex", "an intermediate with the bond whole"], "is_a_saddle": true, "energy_kJ_per_mol": 46.1, "changing_bonds_ang": ["Si–O 2.31"]}, {"between": ["an intermediate with the bond whole", "an adduct"], "is_a_saddle": true, "energy_kJ_per_mol": 56.2, "changing_bonds_ang": ["Si–O 2.31", "Si–O 2.53"]}, {"between": ["intermediate 1", "an adduct"], "is_a_saddle": true, "energy_kJ_per_mol": 58.3, "changing_bonds_ang": ["Si–O 2.91", "Si–O 2.71"]}, {"between": ["the products' complex", "an intermediate with the bond whole"], "is_a_saddle": true, "energy_kJ_per_mol": 58.8, "changing_bonds_ang": ["Si–Si 2.41", "Si–O 2.24", "Si–O 1.86", "O–O 1.56", "O–H 1.73"]}]}, "starts_in_the_search": 8482, "series": ["Si(SiH₃)–SiH₃, with OH or F on the centre, in which what changes is the number of F groups on the centre", "Si(SiH₃)(OH)F–SiH₃ with each etchant"], "structures_ang": {"the separate cluster": ["O -1.925 -0.718 -0.104", "Si -0.412 -0.318 0.420", "F -0.240 -0.912 1.942", "Si 1.274 -1.347 -0.865", "Si -0.377 2.029 0.583", "H -2.116 -1.623 -0.398", "H 1.054 -2.817 -0.905", "H 1.236 -0.808 -2.249", "H 2.605 -1.066 -0.268", "H -0.542 2.619 -0.770", "H -1.482 2.493 1.462", "H 0.923 2.468 1.152"], "the reactants' complex": ["O -0.429 -1.009 0.058", "Si -1.441 0.212 -0.155", "F -2.966 -0.243 0.306", "Si -1.675 0.785 -2.437", "Si -0.943 2.068 1.225", "O 2.124 0.596 -1.005", "O 1.873 -0.817 -1.180", "O -0.940 -3.362 -1.136", "O 0.919 -1.191 2.328", "O 2.823 0.598 1.599", "H 0.972 -0.926 -0.736", "H -2.737 1.808 -2.646", "H -0.402 1.339 -2.972", "H -2.029 -0.415 -3.247", "H -2.006 3.108 1.135", "H 0.341 2.698 0.816", "H -0.822 1.662 2.653", "H 2.442 0.642 -0.061", "H -0.892 -3.177 -2.086", "H -0.759 -2.485 -0.702", "H 0.355 -1.147 1.498", "H 0.345 -0.877 3.043", "H 2.158 -0.057 1.942", "H 3.687 0.190 1.760"], "saddle 1": ["O 1.397 1.405 -1.301", "Si 2.019 0.747 0.077", "F 3.639 0.855 -0.273", "Si 1.625 -1.561 0.278", "Si 1.751 2.057 2.006", "O -0.518 0.800 0.749", "O -1.393 0.010 1.594", "O -2.182 -2.200 0.183", "O -2.183 -1.212 -2.353", "O -1.240 1.107 -1.518", "H 0.413 1.342 -1.480", "H 2.883 -2.345 0.111", "H 0.675 -2.015 -0.772", "H 1.061 -1.905 1.609", "H 3.063 2.590 2.486", "H 1.183 1.258 3.123", "H 0.882 3.236 1.753", "H -1.593 -0.801 1.059", "H -2.198 -1.911 -0.767", "H -1.544 -2.929 0.209", "H -3.079 -1.100 -2.703", "H -1.877 -0.288 -2.099", "H -1.018 0.949 -0.350", "H -1.767 1.912 -1.624"], "intermediate 1": ["O -1.233 -1.107 -0.274", "Si -0.021 -0.545 -1.334", "F -0.985 -1.080 -2.724", "Si 1.691 -2.069 -1.906", "Si -0.158 1.650 -2.211", "O 0.923 0.167 0.043", "O 1.533 -0.825 0.926", "O 0.353 2.209 1.711", "O -0.711 -1.393 2.372", "O -1.350 1.068 3.498", "H -1.943 -1.586 -0.729", "H 1.495 -3.407 -1.272", "H 3.063 -1.616 -1.537", "H 1.725 -2.327 -3.377", "H 0.595 1.722 -3.499", "H -1.574 1.993 -2.538", "H 0.363 2.755 -1.357", "H 0.793 -1.038 1.557", "H 0.029 2.948 1.175", "H 0.541 1.482 1.059", "H -1.085 -1.331 1.461", "H -0.990 -0.558 2.816", "H -2.262 1.322 3.294", "H -0.791 1.566 2.847"], "saddle 2": ["O -0.762 1.575 1.170", "Si -0.434 0.656 -0.211", "F 0.870 1.682 -0.706", "Si -1.657 1.135 -2.174", "Si -1.865 -1.201 0.537", "O 0.586 -0.706 -0.084", "O 2.120 -0.585 -0.514", "O 0.429 0.425 3.423", "O 2.819 -0.532 2.262", "O 1.627 -1.525 -3.110", "H -0.405 2.478 1.162", "H -3.084 0.724 -2.062", "H -1.073 0.357 -3.307", "H -1.634 2.573 -2.570", "H -3.235 -0.667 0.828", "H -1.453 -1.928 1.775", "H -2.064 -2.238 -0.519", "H 2.167 0.378 -0.690", "H -0.126 -0.327 3.680", "H -0.049 0.841 2.670", "H 2.630 -0.584 1.303", "H 1.980 -0.213 2.662", "H 0.779 -1.107 -3.321", "H 1.832 -1.212 -2.201"], "the products' complex": ["O 0.043 0.098 0.484", "Si -0.416 -1.404 0.669", "F 0.006 -1.952 2.159", "Si -2.725 -1.738 0.470", "Si 1.322 -2.616 -1.652", "O 0.343 -2.468 -0.337", "O 0.791 3.627 0.245", "O -1.554 2.106 -0.224", "O 1.277 1.674 2.235", "O 1.766 1.227 -1.274", "H 0.835 1.018 1.623", "H -3.173 -1.344 -0.894", "H -3.105 -3.161 0.682", "H -3.475 -0.910 1.453", "H 0.798 -1.804 -2.778", "H 1.348 -4.044 -2.042", "H 2.698 -2.167 -1.327", "H -0.081 3.242 0.005", "H -1.006 1.306 0.020", "H -1.757 1.992 -1.164", "H 2.200 1.384 2.287", "H 1.068 3.065 1.003", "H 1.638 2.145 -0.974", "H 1.160 0.724 -0.670"]}, "run_times": ["search by a learned potential (OrbMol-v2) plus a model of solvation (24 atoms): 1,328 s on 32 vCPUs (Intel Xeon).", "convergence of saddles, with the descents to their ends, by B3LYP-D4 in C-PCM water, in PySCF, 7 runs (24 atoms): 463 to 1,036 s each on 8 vCPUs (AMD EPYC, Intel Xeon).", "relaxation of the lowest candidates by B3LYP-D4 in C-PCM water, in PySCF, 3 runs (24 atoms): 301 to 352 s each on 8 vCPUs (AMD EPYC, Intel Xeon).", "vibrations by B3LYP-D4 in C-PCM water, in PySCF, 6 runs (13 to 24 atoms): 105 to 1,243 s each on 16 vCPUs (AMD EPYC, Intel Xeon).", "def2-TZVPD single points in PySCF, in four functionals in SMD water, and in ωB97M-V also in C-PCM and a vacuum, 14 runs (3 to 24 atoms): 18 to 821 s each on 4 vCPUs (AMD EPYC, Intel Xeon).", "search by a learned potential (OrbMol-v2) plus a model of solvation, 3 runs (12 to 13 atoms): 73 to 329 s each on 16 vCPUs (AMD EPYC, Intel Xeon).", "relaxation of the lowest candidates by B3LYP-D4 in C-PCM water, in PySCF, 5 runs (3 to 13 atoms): 17 to 179 s each on 4 vCPUs (AMD EPYC).", "vibrations by B3LYP-D4 in C-PCM water, in PySCF, 4 runs (3 to 12 atoms): 7 to 212 s each on 4 vCPUs (AMD EPYC).", "search by a learned potential (OrbMol-v2) plus a model of solvation, 2 runs (3 to 4 atoms): 10 to 60 s each on 4 vCPUs (AMD EPYC)."]}